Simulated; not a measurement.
{"formula": "Hf3RhIr2", "space_group": "P4/mmm", "property": "Bader charges", "method": {"name": "r²SCAN, with Bader's analysis of the density", "program": "our DFT code", "known_error": "In our tests on over 100 crystals, our DFT code's and VASP's mean charges of an element differed by 0.01 e in the median, and by about 0.3 e at most, in perchlorates, where our DFT code's match a calculation with all the electrons."}, "notes": ["Sites are numbered by element in the order of the structure's list, and are given only where an element's atoms differ by 0.05 e or more.", "A Bader charge is not an oxidation state: in a salt it's usually smaller, and in an alloy it also counts how the atoms share the space.", "Our own script averages the atoms' charges, and gives any maximum of the density on a bond between two like atoms of a non-metal or metalloid to those atoms.", "Electrons between the atoms, as in an electride, count as an atom's unless the density has a maximum there.", "The values leave out spin–orbit coupling."], "structure": {"cell": {"a": 3.357, "c": 9.224}, "sites": [["Hf", "1a", 0, 0, 0], ["Hf", "2g", 0, 0, 0.333], ["Rh", "1d", 0.5, 0.5, 0.5], ["Ir", "2h", 0.5, 0.5, 0.1674]], "relaxed_in": "r²SCAN", "starting_structure": "a calculated one from the Alexandria database"}, "values": {"mean_charges_e": {"Hf": 1.71, "Rh": -1.49, "Ir": -1.81}, "charges_of_unlike_sites_e": {"Hf1": 1.75, "Hf2": 1.68}, "mean_basin_volumes_Å3": {"Hf": 12.7, "Rh": 20.7, "Ir": 22.6}}, "ground_state": {"method": "r²SCAN", "program": "our DFT code", "energy_above_hull_meV_per_atom": 105, "magnetic_order": "none"}, "run_times": {"this_property": ["Our DFT code, r²SCAN single point with Bader charges (6 atoms, 864 k-points): 28 s on 4 vCPUs (Intel Xeon)."]}}